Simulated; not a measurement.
{"formula": "Cs3NaSe2", "space_group": "Ibam", "property": "spin–orbit splittings at the band edges", "method": {"name": "r²SCAN with spin–orbit coupling", "program": "dft", "known_error": "In our tests on 11 semiconductors with no atom heavier than tellurium, r²SCAN's split-off energies were typically 5% under the measured ones (in Carrier and Wei, arXiv:cond-mat/0403409), while its gaps are usually too narrow, and its spin splittings have had only one test against measurement (Sakano et al., arXiv:1205.3005)."}, "notes": ["The bands, and so the gap, were made self-consistent with spin–orbit coupling, with no atom moved.", "The crystal has an inversion, which with time reversal keeps every level twofold, so no band's spins are split.", "Coordinates of k are in the reciprocal axes of the conventional cell.", "The remaining notes are on the crystal's structure and ground state.", "The gap in r²SCAN+rVV10 is typically 20 to 30% too narrow, by our tests."], "values": {"r²SCAN_gap_without_the_coupling_eV": 2.41, "r²SCAN_gap_with_the_coupling_eV": 2.37, "valence_top_at": "zone-boundary point k = (0, 1, 0)", "conduction_bottom_at": "Γ", "valence_spin_splitting_meV": 0, "valence_spin_splitting_coefficient_α_eV_Å": 0, "conduction_spin_splitting_meV": 0, "conduction_spin_splitting_coefficient_α_eV_Å": 0}, "structure": {"cell": {"a": 8.18, "b": 15.948, "c": 7.31}, "sites": [["Cs", "4a", 0, 0, 0.25], ["Cs", "8j", 0.2115, 0.324, 0], ["Na", "4b", 0.5, 0, 0.25], ["Se", "8j", 0.2015, 0.6061, 0]], "relaxed_in": "r²SCAN+rVV10", "starting_structure": "a calculated one from the Alexandria database"}, "ground_state": {"method": "r²SCAN+rVV10", "program": "dft", "energy_above_hull_meV_per_atom": 50, "magnetic_order": "none"}, "notes_on_the_results": {"notes": ["Without the coupling, neither edge is a threefold level that lies clear of the other bands, so no split-off energy is given."]}, "run_times": {"this_property": ["r²SCAN single point, 2 runs (12 atoms): 9 s (24 k-points) and 15 s (75 k-points) on 4 vCPUs (AMD EPYC).", "r²SCAN single point with band energies (12 atoms, 24 k-points, bands at 47 k-points): 5 s on 16 vCPUs (AMD EPYC).", "r²SCAN single point with band energies, 2 runs (12 atoms, 24 k-points): 9 s (bands at 10 k-points) and 10 s (bands at 17 k-points) on 4 vCPUs (AMD EPYC).", "r²SCAN+SOC single point with band energies (12 atoms, 24 k-points, with a search for the band edges over many further k-points): 11 s on 16 vCPUs (AMD EPYC).", "Together these used 7.1 vCPU-minutes."]}}